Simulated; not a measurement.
{"formula": "Ga4TeSe3", "space_group": "P6_3mc", "property": "band gap under pressure", "method": {"name": "r²SCAN+rVV10, from cells of slightly less and more volume with the shape and atoms relaxed, at 0 K", "program": "dft", "known_error": "In our tests of r²SCAN on nine mostly stiff crystals without moments, the gap's dE/d ln V was on average 1.0 eV from the measured one and its dE/dP 7 meV per GPa, though a soft crystal's error per GPa can be many times that."}, "notes": ["Its molecules, chains or layers are only weakly bound to one another, so the modulus, and any slope per GPa, is rough.", "The slopes leave out spin–orbit coupling, which can change them.", "The remaining notes are on the crystal's structure and ground state.", "Without spin–orbit coupling, a narrow gap in r²SCAN+rVV10 of a compound of Sb, Te, Hg or Tl can be too wide as well as too narrow.", "With spin–orbit coupling a gap in r²SCAN+rVV10 is usually too narrow, so it needn't be nearer the real one than the gap without."], "structure": {"cell": {"a": 3.839, "c": 32.535}, "sites": [["Ga", "2a", 0, 0, 0], ["Ga", "2a", 0, 0, 0.0748], ["Ga", "2b", "1/3", "2/3", 0.2433], ["Ga", "2b", "1/3", "2/3", 0.3178], ["Te", "2a", 0, 0, 0.3596], ["Se", "2a", 0, 0, 0.2088], ["Se", "2b", "1/3", "2/3", 0.4655], ["Se", "2b", "1/3", "2/3", 0.6091]], "relaxed_in": "r²SCAN+rVV10", "starting_structure": "a calculated one, made by putting other elements into a structure from the Materials Project or the Crystallography Open Database and relaxing it with the learned potential PET-OMat"}, "values": {"gap_slope_with_pressure_meV_per_GPa": -47.8, "gap_slope_with_log_volume_eV": 1.24, "least_direct_gap_slope_with_log_volume_eV": 1.24, "hydrostatic_bulk_modulus_GPa": 26.0}, "ground_state": {"method": "r²SCAN+rVV10", "program": "dft", "energy_above_hull_meV_per_atom": 25, "band_gap_eV": 1.05, "band_gap_with_spin_orbit_eV": 0.84, "magnetic_order": "none"}, "notes_on_the_results": {"notes": ["With 2% less and more volume (steps of 0.02 in ln V), and the shape and atoms relaxed, the pressure changes by +0.58 and −0.46 GPa, which is a bulk modulus of 26.0 GPa. Each 1% of volume changes a by 0.16% and c by 0.69%.", "The r²SCAN+rVV10 gap changes by −26 meV when squeezed and by +24 meV when stretched, so dE/d ln V is 1.24 eV and dE/dP is −47.8 meV per GPa.", "The gap stays direct, so the least direct gap has nearly the same slope."]}, "run_times": {"this_property": ["r²SCAN+rVV10 relaxation in a fixed cell, 7 runs (16 atoms, 200 k-points): from 16 s (1 step) to 52 s (5 steps) on 16 vCPUs (Intel Xeon), summing to 3.9 min.", "r²SCAN+rVV10 single point with band energies, 3 runs (16 atoms, 36 k-points, bands at 19 k-points): 14 to 16 s each on 16 vCPUs (Intel Xeon), summing to 46 s.", "Together these used 74 vCPU-minutes."]}}